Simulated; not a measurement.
{"formula": "TbAl2", "space_group": "Fd-3m", "property": "surface energy and work function", "of": {"face": "(1 1 0)", "termination": "half a plane of Al, with TbAl at 1.39 Å beneath it as cut"}, "method": {"name": "r²SCAN on a slab", "program": "our DFT code", "known_error": "In our r²SCAN tests, work functions were 0.2 eV too low on average and up to 0.7 (37 faces of 16 crystals), and five elements' mean surface energies within 21% of measurement; compounds' are untested."}, "notes": ["The surface stress is rough: in our test on one face of a metal, it went from 0.8 to 1.9 N/m with the mesh and the thickness.", "The cut leaves half of one plane on each side, and a face that ends in a whole plane can have very different values.", "The cut breaks 32.1 Tb–Al (3.26 Å), 13.8 Al–Al (2.78 Å) and 4.6 Tb–Tb (3.40 Å) bonds per nm², for the two new faces together.", "The slab is bare and stoichiometric. A learned potential (PET-OMat) chose its cut and starting positions, from which r²SCAN relaxed it. A reconstruction may have been missed, and no other thickness was tried.", "The remaining notes are on the crystal's structure and ground state.", "Tb is calculated as trivalent, with its 4f electrons held in the core, so their moment and levels are left out. Its PAW file is pslibrary's, regenerated with an added f projector that was set by agreement with VASP."], "values": {"surface_energy_J_per_m2": 1.44, "work_function_eV": 3.94, "tensile_surface_stress_averaged_over_directions_N_per_m": 0.8, "outer_atoms_move_out_from_slab_middle_A": {"Al": -0.2}}, "structure": {"origin_choice": 2, "cell": {"a": 7.854}, "sites": [["Tb", "8a", 0.125, 0.125, 0.125], ["Al", "16d", 0.5, 0.5, 0.5]], "relaxed_in": "r²SCAN", "starting_structure": "a calculated one from the Materials Project", "slab": {"atoms": 30, "thickness_A": 13.9, "surface_cell": {"a": 5.55, "b": 7.85, "gamma": 90.0}}}, "ground_state": {"method": "r²SCAN", "program": "our DFT code", "energy_above_hull_meV_per_atom": 0, "magnetic_order_without_4f_moments": "none"}, "notes_on_the_results": {"notes": ["Another cut of this face gives 1.51 J/m², as the mean of its two sides.", "The remaining notes are on the crystal's structure and ground state.", "An estimate puts this formula's other structure higher. It rests on a stored DFT result in VASP's r²SCAN+rVV10, shifted by a fit to the scale of our DFT code's r²SCAN. Only the shift depends on a structure that a learned potential relaxed."]}, "run_times": {"this_property": ["The learned potential PET-OMat, first guess at the structure, which DFT may not use (6 atoms): 6 s on 4 vCPUs (AMD EPYC).", "The learned potential PET-OMat, screening and relaxations of candidate slabs, 3 runs (at most 112 atoms): from 30 s (1 face) to 2.0 min (7 faces) on 16 vCPUs (AMD EPYC), summing to 3.1 min.", "Our DFT code, r²SCAN relaxation in a fixed cell, 7 runs (cell with vacuum): from 12 s (18 atoms, 49 k-points, 4 steps) to 87 s (30 atoms, 35 k-points, 5 steps) on 16 vCPUs (Intel Xeon), summing to 6.6 min.", "Our DFT code, r²SCAN single point, 10 runs: from 10 s (18 atoms, 100 k-points, cell with vacuum) to 92 s (36 atoms, 60 k-points, cell with vacuum) on 16 vCPUs (Intel Xeon), summing to 8.3 min.", "Our DFT code, r²SCAN single point, 3 runs (6 atoms): from 47 s (1,500 k-points) to 87 s (1,680 k-points) on 4 vCPUs (Intel Xeon), summing to 3.1 min.", "Together these used 5.0 vCPU-hours.", "These runs were for 7 cuts of its faces together."]}}